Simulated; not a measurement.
{"material": "amorphous SiO₂/largely crystalline HfO₂ with an oxide layer of C, at 10.9×10¹⁴ cations/cm²", "family": "thinner and thicker dipole layers between amorphous silica and largely crystalline hafnia", "design": {"dopant": "C", "codopant": null, "share": 50, "cations": 12}, "added_cations_1e14_per_cm2": {"C": 10.88}, "method": "Learned potentials made this structure. NEP89 quenched the two films, and PET-MAD relaxed them, and then, with every mass set to 25 u, melted the middle of the stack at 5000 K, held it at 3200 K for 4.5 ps, cooled it to 1400 K in 9 ps and then to 100 K, and relaxed it. r²SCAN at 500 eV (PAW, Γ point, dipole correction) then relaxed it for up to 12 steps, towards 0.12 eV/Å. Atoms tagged 0 stayed where the potentials put them, and those tagged 2 moved as one body. The undoped stacks' and crystalline oxides' values were calculated beforehand in the DFT code, with the same PAW files. A threshold shift is the vacuum step of a blank, which is the same stack with a layer of HfO₂, less this stack's. In trials with C alone, at eight cations a cell, no chain of bonds joined the silica to the hafnia in 12 of 16 cells. The shift of such a cell is that of two separate faces with the oxide between them, and not of a bonded gate stack. About half of the carbon was free CO₂. The blank's layer has as many cations as this one. What HSE06 adds to the blank is taken from a blank with eight. No cell was tested for whether bonds still join the silica to the hafnia.", "check_against_measurements": "At this dose the method failed its check. With La, Al and Y, mean shifts from the blank were 0.37 V off, where predicting no shift gives 0.29, though the three came out in the measured order. From the stack with no layer, which wasn't the check's zero, they were 0.20 V off. The measured values were interpolated or scaled from other doses, and the other elements and quantities are unchecked at this one. No measured shift was compared for C.", "limits": "There is no silicon channel, gate metal or fixed charge, and the layer was put at the interface by hand. The potentials have no explicit long-range electrostatics. PET-MAD's energies favour large dipoles more than r²SCAN's do, so it probably exaggerates differences between layers. The slab's free faces can set its gap. The melt's height is fixed by an assumed volume for each oxide, which the added thickness mostly repeats.", "note": "This is one small glass. Its step scatters from glass to glass by 0.6 to 1.2 V, depending on the layer, so only the mean of many is a prediction. A state's shares are as the DFT code divides it among the atoms, and another division would give other shares.", "zero_of_the_shifts": "The blank only adds HfO₂ to HfO₂, which should shift nothing, yet its vacuum step lies 0.41 ± 0.05 V from that of the stack with no layer, for an unknown cause. So the zero of these shifts is unsure by about that much, and those from the blank were mostly more negative than the measured ones.", "r2SCAN": {"vacuum_step_hafnia_less_silica_eV": -0.599, "slab_gap_eV": 4.284, "highest_filled_state_shares": {"Si": 0.0, "O": 0.95, "Hf": 0.05, "C": 0.0}, "lowest_empty_state_shares": {"Si": 0.29, "O": 0.62, "Hf": 0.0, "C": 0.09}, "threshold_shift_V": -1.331, "largest_force_left_eV_per_angstrom": 0.488, "dopants": {"C": {"effective_coordination_number": 2.11, "oxygen_bond_angstrom": 1.18, "share_of_its_oxygens_on_Si": 0.08, "share_of_its_oxygens_on_Hf": 0.23}}, "Si_O_Si_bridges": 47, "oxygens_on_one_Si": 2, "O_O_bonds": 0}, "structure_from_the_learned_potentials": {"cell_angstrom": [10.5, 10.5, 32.0], "elements": "Si Si O O Si O O Si O Si Si Si O O O O Si Si O O O O Si O O O O O Si O Si O O O O O Si O Si O Si O O O O O O O O O Si O Si Si Si Si O Si O O O O O Si Si O O O O O O Si O Hf O Hf O O O O O O O O O Hf O Hf Hf O O O O O O Hf Hf O Hf Hf O O O O O O Hf Hf O Hf Hf Hf O O Hf O Hf O O Hf O Hf O O Hf Hf O Hf O O O O O O Hf O O O O Hf O Hf O O O O C O O O O C O O O O O O O O O O O O C C O C O C C C C O O C C C O O", "tags": "011000010001101000101101010110100101011010111000000101110001111011010101222121111121211212211212111121122221112122212222222212112221112211221111111111111111111111111111111111111111", "positions_angstrom": [[4.136, 7.156, 6.209], [8.805, 1.372, 10.143], [5.979, 4.258, 10.225], [8.192, 3.64, 8.527], [0.783, 10.255, 5.861], [3.46, 0.611, 8.893], [5.888, 6.121, 8.428], [6.194, 8.741, 10.889], [10.328, 5.417, 7.806], [1.398, 2.364, 6.354], [1.23, 7.497, 5.78], [9.173, 8.25, 10.511], [9.341, 0.561, 11.426], [1.045, 3.868, 5.93], [4.326, 8.134, 14.976], [9.166, 0.664, 8.726], [3.33, 0.616, 7.286], [4.938, 7.411, 8.824], [5.503, 10.246, 10.714], [4.761, 0.127, 6.746], [7.687, 8.937, 10.236], [7.322, 1.982, 10.283], [5.347, 4.935, 7.406], [0.835, 5.525, 16.512], [4.253, 4.158, 8.315], [9.21, 8.49, 12.309], [7.31, 9.97, 6.962], [7.555, 7.677, 14.881], [0.332, 10.449, 11.189], [4.71, 5.647, 6.09], [1.659, 4.944, 10.472], [0.608, 2.029, 7.736], [0.932, 1.259, 5.226], [3.32, 10.104, 14.313], [3.703, 7.352, 7.768], [6.611, 7.978, 12.347], [5.804, 9.42, 7.03], [4.384, 2.335, 10.427], [9.283, 5.314, 11.79], [8.168, 1.87, 6.58], [0.713, 2.273, 9.344], [9.794, 10.191, 6.457], [1.169, 0.963, 10.206], [9.831, 2.635, 10.063], [4.614, 2.033, 21.374], [0.265, 6.257, 5.337], [1.03, 7.616, 7.41], [5.348, 8.243, 5.962], [2.071, 10.156, 6.879], [5.714, 8.797, 8.534], [7.937, 3.423, 6.954], [3.294, 4.815, 10.778], [8.584, 0.428, 7.204], [4.223, 0.727, 10.348], [4.406, 3.885, 9.946], [2.659, 9.984, 12.773], [6.418, 3.913, 6.777], [10.377, 4.962, 6.244], [2.784, 7.264, 5.352], [5.017, 7.625, 10.435], [1.085, 10.203, 12.616], [1.591, 3.598, 9.567], [0.866, 3.855, 19.261], [0.256, 6.779, 8.574], [8.113, 7.383, 12.64], [0.12, 9.076, 10.394], [2.973, 2.084, 6.656], [9.452, 7.549, 9.019], [0.846, 8.879, 5.01], [1.361, 6.33, 9.694], [8.918, 4.305, 5.999], [7.442, 3.604, 10.014], [3.55, 0.332, 26.926], [10.169, 7.33, 25.463], [6.036, 2.081, 25.162], [8.419, 5.59, 22.843], [6.033, 5.58, 25.17], [4.65, 7.243, 23.177], [9.876, 2.073, 21.34], [7.396, 3.785, 23.075], [4.314, 5.207, 21.122], [1.818, 9.038, 21.33], [0.784, 9.078, 25.17], [6.864, 5.608, 21.465], [0.782, 5.581, 25.176], [0.631, 7.333, 21.768], [2.066, 8.991, 16.976], [2.256, 2.081, 26.554], [5.902, 0.359, 21.674], [8.798, 3.829, 26.931], [8.759, 2.086, 24.967], [7.111, 9.135, 21.243], [9.928, 0.328, 23.297], [3.512, 2.087, 24.97], [7.379, 0.336, 23.1], [10.169, 3.83, 25.46], [3.241, 2.075, 22.834], [6.468, 6.06, 16.143], [0.636, 3.83, 21.686], [8.515, 2.074, 22.815], [6.034, 9.079, 25.167], [8.421, 6.383, 18.515], [9.913, 3.826, 23.305], [3.51, 9.078, 24.974], [3.547, 3.83, 26.929], [8.756, 5.579, 24.974], [2.255, 5.579, 26.559], [3.243, 9.079, 22.827], [4.623, 9.162, 21.367], [8.512, 9.11, 22.83], [2.255, 9.079, 26.558], [0.678, 0.325, 21.679], [8.798, 0.333, 26.921], [8.796, 7.33, 26.933], [7.504, 9.078, 26.555], [2.115, 7.325, 23.181], [10.172, 0.33, 25.454], [6.357, 3.829, 26.98], [3.507, 5.579, 24.973], [7.506, 2.081, 26.551], [3.546, 7.329, 26.928], [4.922, 0.331, 25.456], [6.359, 0.332, 26.98], [1.107, 3.828, 26.986], [3.183, 5.567, 22.861], [7.504, 5.579, 26.558], [9.87, 9.059, 21.352], [5.931, 3.7, 21.621], [1.109, 0.331, 26.981], [1.106, 7.332, 26.99], [6.356, 7.331, 26.983], [9.782, 5.614, 21.366], [4.658, 0.337, 23.324], [0.043, 0.356, 15.492], [4.918, 3.83, 25.455], [8.758, 9.076, 24.972], [4.663, 3.866, 23.271], [1.747, 5.617, 21.365], [0.784, 2.082, 25.167], [4.919, 7.328, 25.457], [7.102, 2.051, 21.265], [5.961, 7.508, 21.604], [9.906, 7.342, 23.348], [2.104, 3.83, 23.122], [1.819, 2.08, 21.327], [3.215, 8.404, 12.975], [4.702, 2.899, 16.65], [5.144, 6.728, 19.725], [1.248, 2.034, 14.44], [0.386, 4.988, 11.596], [2.496, 6.234, 17.966], [6.996, 6.867, 15.516], [2.133, 0.319, 23.107], [9.029, 10.051, 18.101], [8.614, 6.642, 11.026], [6.04, 9.17, 17.681], [3.416, 0.305, 17.482], [5.408, 2.436, 13.543], [8.311, 4.168, 11.263], [5.884, 0.343, 19.274], [8.696, 5.924, 13.238], [7.402, 7.405, 23.09], [3.676, 3.432, 16.564], [0.528, 2.442, 17.461], [1.679, 5.896, 17.219], [4.972, 5.501, 19.979], [8.463, 4.088, 18.847], [8.425, 5.238, 18.689], [3.302, 0.331, 11.616], [5.965, 10.001, 18.467], [2.752, 9.891, 17.215], [0.696, 3.137, 18.359], [6.36, 1.772, 13.521], [5.489, 4.495, 19.443], [0.428, 0.192, 19.262], [3.706, 8.771, 14.192], [0.632, 1.198, 14.956], [9.97, 10.36, 18.677], [5.723, 2.356, 16.733], [7.306, 1.104, 13.501]]}, "structure_after_r2SCAN": {"cell_angstrom": [10.5, 10.5, 32.0], "elements": "Si Si O O Si O O Si O Si Si Si O O O O Si Si O O O O Si O O O O O Si O Si O O O O O Si O Si O Si O O O O O O O O O Si O Si Si Si Si O Si O O O O O Si Si O O O O O O Si O Hf O Hf O O O O O O O O O Hf O Hf Hf O O O O O O Hf Hf O Hf Hf O O O O O O Hf Hf O Hf Hf Hf O O Hf O Hf O O Hf O Hf O O Hf Hf O Hf O O O O O O Hf O O O O Hf O Hf O O O O C O O O O C O O O O O O O O O O O O C C O C O C C C C O O C C C O O", "tags": "011000010001101000101101010110100101011010111000000101110001111011010101222121111121211212211212111121122221112122212222222212112221112211221111111111111111111111111111111111111111", "positions_angstrom": [[4.136, 7.156, 6.209], [8.793, 1.38, 10.135], [5.984, 4.275, 10.221], [8.192, 3.64, 8.527], [0.783, 10.255, 5.861], [3.46, 0.611, 8.893], [5.888, 6.121, 8.428], [6.182, 8.726, 10.896], [10.328, 5.417, 7.806], [1.398, 2.364, 6.354], [1.23, 7.497, 5.78], [9.163, 8.244, 10.524], [9.309, 0.567, 11.425], [1.045, 3.868, 5.93], [4.392, 8.704, 15.233], [9.166, 0.664, 8.726], [3.33, 0.616, 7.286], [4.938, 7.411, 8.824], [5.459, 10.219, 10.734], [4.761, 0.127, 6.746], [7.67, 8.93, 10.238], [7.316, 1.995, 10.277], [5.347, 4.935, 7.406], [1.816, 6.111, 16.494], [4.253, 4.158, 8.315], [9.193, 8.516, 12.312], [7.31, 9.97, 6.962], [7.807, 7.928, 14.618], [0.305, 10.459, 11.198], [4.71, 5.647, 6.09], [1.657, 4.938, 10.475], [0.608, 2.029, 7.736], [0.932, 1.259, 5.226], [3.235, 10.504, 14.37], [3.703, 7.352, 7.768], [6.608, 7.963, 12.342], [5.804, 9.42, 7.03], [4.41, 2.348, 10.412], [9.287, 5.322, 11.802], [8.168, 1.87, 6.58], [0.706, 2.27, 9.345], [9.794, 10.191, 6.457], [1.147, 0.956, 10.205], [9.824, 2.638, 10.061], [5.444, 2.493, 21.064], [0.265, 6.257, 5.337], [1.03, 7.616, 7.41], [5.348, 8.243, 5.962], [2.071, 10.156, 6.879], [5.714, 8.797, 8.534], [7.937, 3.423, 6.954], [3.294, 4.813, 10.779], [8.584, 0.428, 7.204], [4.223, 0.744, 10.345], [4.414, 3.898, 9.944], [2.633, 10.184, 12.838], [6.418, 3.913, 6.777], [10.377, 4.962, 6.244], [2.784, 7.264, 5.352], [5.003, 7.616, 10.434], [1.058, 10.289, 12.64], [1.591, 3.588, 9.576], [1.48, 4.281, 18.963], [0.256, 6.779, 8.574], [8.117, 7.407, 12.695], [0.116, 9.07, 10.433], [2.973, 2.084, 6.656], [9.461, 7.566, 9.02], [0.846, 8.879, 5.01], [1.361, 6.32, 9.69], [8.918, 4.305, 5.999], [7.445, 3.617, 10.016], [4.366, 0.789, 26.621], [10.986, 7.787, 25.157], [6.852, 2.537, 24.857], [9.251, 6.043, 22.539], [6.85, 6.036, 24.864], [5.472, 7.702, 22.88], [10.699, 2.541, 21.049], [8.209, 4.236, 22.771], [5.191, 5.759, 20.822], [2.649, 9.514, 21.009], [1.601, 9.535, 24.865], [7.731, 6.055, 21.146], [1.599, 6.038, 24.87], [1.464, 7.794, 21.455], [2.121, 9.384, 17.087], [3.073, 2.538, 26.249], [6.73, 0.805, 21.38], [9.615, 4.286, 26.626], [9.576, 2.542, 24.661], [7.936, 9.584, 20.945], [10.744, 0.783, 22.989], [4.329, 2.544, 24.665], [8.194, 0.79, 22.801], [10.986, 4.287, 25.154], [4.07, 2.541, 22.525], [6.769, 6.688, 16.282], [1.46, 4.291, 21.396], [9.332, 2.529, 22.516], [6.851, 9.536, 24.862], [9.12, 7.229, 18.538], [10.728, 4.292, 22.996], [4.327, 9.535, 24.668], [4.364, 4.286, 26.623], [9.573, 6.036, 24.669], [3.072, 6.036, 26.254], [4.067, 9.54, 22.522], [5.45, 9.604, 21.069], [9.335, 9.562, 22.525], [3.072, 9.535, 26.252], [1.511, 0.796, 21.399], [9.615, 0.79, 26.616], [9.613, 7.787, 26.627], [8.321, 9.535, 26.25], [2.935, 7.787, 22.862], [10.989, 0.787, 25.148], [7.174, 4.286, 26.675], [4.324, 6.036, 24.667], [8.323, 2.538, 26.246], [4.364, 7.786, 26.622], [5.739, 0.788, 25.151], [7.176, 0.789, 26.675], [1.924, 4.285, 26.681], [4.013, 6.031, 22.552], [8.321, 6.036, 26.252], [10.692, 9.525, 21.038], [6.766, 4.155, 21.317], [1.926, 0.788, 26.675], [1.923, 7.789, 26.685], [7.173, 7.787, 26.678], [10.618, 6.067, 21.06], [5.475, 0.794, 23.009], [-0.903, 0.8, 15.198], [5.735, 4.286, 25.15], [9.575, 9.533, 24.667], [5.48, 4.332, 22.948], [2.592, 6.074, 21.039], [1.601, 2.539, 24.862], [5.736, 7.785, 25.151], [7.93, 2.5, 20.949], [6.789, 7.953, 21.308], [10.726, 7.802, 23.027], [2.928, 4.295, 22.814], [2.651, 2.542, 21.016], [3.304, 8.681, 13.204], [4.974, 3.239, 17.08], [6.06, 7.194, 19.365], [-0.134, 2.505, 13.819], [0.39, 4.992, 11.601], [3.658, 6.856, 17.697], [7.271, 7.296, 15.457], [2.955, 0.783, 22.805], [9.547, 10.277, 18.231], [8.646, 6.653, 11.036], [6.747, 9.723, 17.193], [3.881, 0.303, 17.625], [4.952, 2.834, 13.818], [8.309, 4.18, 11.269], [6.636, 0.735, 18.944], [8.708, 5.932, 13.25], [8.218, 7.857, 22.786], [3.947, 3.732, 17.31], [0.744, 3.028, 17.156], [2.743, 6.486, 17.091], [5.834, 5.985, 19.658], [9.198, 4.906, 18.482], [9.151, 6.067, 18.539], [3.294, 0.45, 11.639], [6.691, 10.462, 18.073], [3.014, 10.082, 17.348], [1.1, 3.644, 18.062], [5.747, 1.983, 13.849], [6.284, 4.938, 19.132], [1.019, 0.722, 18.988], [3.734, 9.209, 14.384], [-0.522, 1.648, 14.504], [10.518, 10.724, 18.636], [5.986, 2.732, 16.815], [6.542, 1.133, 13.875]]}, "run_times": ["melt and quench of 2 cells with the learned potential PET-MAD, 64 runs (180 atoms): 2,877 to 6,051 s each on 4 vCPUs (AMD EPYC, Intel Xeon).", "r²SCAN relaxation, 117 runs (180 atoms): 285 to 1,718 s each on 16 vCPUs (AMD EPYC, Intel Xeon).", "HSE06 single point, 3 runs (180 atoms): 545 to 676 s each on 16 vCPUs (AMD EPYC).", "r²SCAN relaxation, 4 runs (180 atoms): 902 to 1,943 s each on 16 vCPUs (AMD EPYC, Intel Xeon)."]}